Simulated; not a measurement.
{"property": "formation energy and charge levels of a defect in a 2D semiconductor or insulator", "host": "monolayer SnSe (puckered)", "formula": "SnSe", "defect": "Te on a site of Se", "symbol": "Te_Se", "series": ["Atoms on a site of Se, in monolayer SnSe, with what is put in changing", "Monolayers with Te on the site of an anion, with the host changing"], "method": "Plane-wave PAW DFT in our DFT code, on a free-standing monolayer that repeats only in its plane, with no symmetry and no vibrations. r²SCAN+rVV10 made 62 rough relaxations in a cell of 48 sites at one k-point, from different sites, remade bonds, random moves and net spins, and from the lowest neutral shapes among 120 relaxations in a learned potential. The search had no starts from the learned potential PET-MAD. In 3,051 other cases its starts gave a neutral form over 0.1 eV (4% of a typical gap) below the other first starts' in 1.0%, and such a form of another defect in 2.4%. That test covered only neutral states. r²SCAN+rVV10 relaxed the lowest few at each charge in the main cell of 100 sites at Γ, and HSE06, which has no dispersion here, relaxed the lowest few of those, and each charge's shape at the next. r²SCAN+rVV10 also tried HSE06's lowest. rev-vdW-DF2 relaxed only r²SCAN+rVV10's lowest, or failing that HSE06's. Each of these three functionals has its own lattice, which is held. Forces were brought under 0.025 eV/Å. The charges from −2 to +2 were tried. The screened hybrid is a single point on HSE06's structure. It is r²SCAN with a share of exact exchange that follows the sheet's calculated screening, from 7% at short range to 100% at long range. Spin–orbit coupling is only in the values that name it, which are single points with any moment along the normal. Each listed charge's lowest state in the main cell was tested by our DFT code's search for lower electronic states. A charged cell is corrected to a lone defect by our own form of the dielectric-slab correction (after Komsa and others, Phys. Rev. X 4, 031044), with r²SCAN+rVV10's static polarisabilities and the far atoms' potentials.", "lab_check_and_known_error": "This kind missed its lab check for levels, sites and ionisation energies, and passed it for the type of doping. The levels were measured by tunnelling in Mo and W dichalcogenides on substrates, while these sheets are free, and are themselves uncertain by 0.1 to 0.35 eV. With spin–orbit shifts added, HSE06's one-electron levels missed 21 measured depths by 0.30 eV on average (14% of the gap, against a mark of 10%), mostly by being shallower, and ordered 87% of clearly different pairs rightly. Its charge transition levels missed 12 by 0.29 eV (15%), the screened hybrid's by 0.27 (14%), and both ordered only 55% rightly. HSE06 had the measured type of doping in 24 of 26 cases, and the site, shape or spin in 10 of 14, some of them measured on thicker crystals, and two hosts' ionisation energies missed by 3% on average. Before doubtful measurements were set aside those were 25 of 29, 10 of 15 and, for three hosts, 6%. No formation energy was checked against a measurement. In r²SCAN+rVV10, and mostly in Mo and W dichalcogenides, a cell about twice as large moved formation energies and levels by 0.02 eV on average (under 1% of the mean energy or gap), though a shallow carrier's can move by 0.2. In that functional VASP repeated 49 formation energies to 0.02 eV on average (0.7% of their mean size), and 99 levels to under 0.01 eV (0.3% of the gap). In 59 cases from across this kind, a search with three times the starts found an HSE06 state that was over 0.1 eV lower (4% of a typical gap) at 10 of 195 charges, by up to 0.85 eV, though at none in a Mo or W dichalcogenide.", "definitions": "A defect counts as named while its guests stay near their sites and no other atom leaves its own by most of a bond. Other defects of the same atoms, such as swaps, weren't searched in full. Charge transition levels are thermodynamic, between the lowest shapes and spins found at each charge, and include the weakly screened energy of charging a sheet in vacuum. Of the band gaps, only the screened hybrid's and G₀W₀'s have that energy too, so a level just beyond another method's edge (a negative depth) can be inside a free sheet's gap. The screened hybrid's depths can be a few tenths of an eV too large, as its gap is mostly wider than G₀W₀'s and lacks spin–orbit coupling. A substrate or a dielectric would narrow the gap, and make donors and acceptors shallower. A carrier spreads over the cell if its mean weight on the outer half of the atoms is over 60% of that on all. A charge that is only such a carrier isn't counted, and a method that doesn't hold a charge has no value for its levels. A defect that is positive at mid-gap acts as a donor, and one that is negative as an acceptor, while a neutral one may still be a deep trap. There two charges are given where a level lies within 0.1 eV, and a neutral defect's spread carrier counts as given up. The screening length is 2π times the in-plane polarisability. One-electron levels are Kohn–Sham eigenvalues above that method's valence band, aligned by the far atoms with no charge correction. They're among the ten bands on either side of the last filled one, less those that spread over the cell. Without spin or spin–orbit coupling each holds two electrons. HSE06's solid reservoirs have r²SCAN+rVV10's cells, which are scaled to its own minimum unless they hold layers, chains or molecules. In a limit that is rich in one of the host's elements, the monolayer sets the other's, and no further compound is considered. A method in which the monolayer is unstable against its elements has no such limits. Heights count from the bent sheet, and nearest atoms are in Å from the defect's middle, with z along the normal. Moments are Hirshfeld's. A small v is a vacancy.", "notes": ["Te_Se(+2) is counted, in r²SCAN+rVV10 and the runs that start from it, with another shape. There: One Te lies 0.21 Å inwards and 0.06 Å sideways from a site of Se, with 1 Se at 2.75 Å and 3 Sn at 2.94, 3.08 and 3.30 Å. From it, that site's other neighbours are 1 Sn at 3.43 Å. Of the host's atoms, these have drawn together: Se–Sn from 3.36 to 2.81 Å and Se–Sn from 3.36 to 2.87 Å. Of the host's atoms, these have drawn apart: Se–Sn from 2.81 to 3.71 Å. The sheet bends by 0.4 Å across the cell.", "At the charge +1, HSE06 didn't hold a further hole at the defect.", "At the charge -1, r²SCAN+rVV10 didn't hold a further electron at the defect.", "At the charge -2, r²SCAN+rVV10 didn't hold a further electron at the defect."], "host_values": {"lattice_constants_Å": {"HSE06": [4.196, 4.51], "r²SCAN+rVV10": [4.168, 4.492], "rev-vdW-DF2": [4.267, 4.393]}, "bonds_in_HSE06_Å": {"Sn–Se": [2.69, 2.82]}, "band_gap_eV": {"HSE06": 1.6, "screened hybrid": 2.19, "r²SCAN+rVV10": 1.39, "rev-vdW-DF2": 1.01, "r²SCAN+rVV10 with spin–orbit coupling": 1.3, "G₀W₀ from r²SCAN, on HSE06's structure": 2.22}, "valence_band_from_the_vacuum_eV": {"HSE06": -4.77, "screened hybrid": -5.08, "r²SCAN+rVV10": -4.65, "rev-vdW-DF2": -4.53, "r²SCAN+rVV10 with spin–orbit coupling": -4.64}, "static_screening_length_in_r²SCAN+rVV10_Å": 116.7, "carriers_trapped_by_the_perfect_sheet": {"about": "In the same cells and methods, the sheet with no defect was searched for a pair of holes or of electrons that traps itself, from joined atoms and broken bonds, and in HSE06 for a single carrier, from a few distortions. A positive depth means that they are lower trapped than in the band, and a negative one that the state is metastable. No barrier to trapping was calculated, and none of this was checked against a measurement.", "states": [{"carriers": "two electrons", "structure_in_HSE06": "Of the host's atoms, these have drawn together: Se–Sn from 3.37 to 2.87 Å, Se–Sn from 3.37 to 2.95 Å and Sn–Sn from 4.20 to 3.13 Å. Of the host's atoms, these have drawn apart: Se–Sn from 2.82 to 3.43 Å (×2). The sheet bends by 0.4 Å across the cell.", "transition": "(0/-2)", "below_the_conduction_band_eV": {"HSE06": -0.22, "screened hybrid": 0.1, "r²SCAN+rVV10": -0.31}}]}, "formation_energy_eV_per_formula_unit": {"HSE06": -0.79, "r²SCAN+rVV10": -0.65, "rev-vdW-DF2": -0.69}}, "formation_energy_when_neutral_eV": {"from solid Te (P3_121) and solid Se (P3_121)": {"HSE06": 0.42, "r²SCAN+rVV10": 0.5, "rev-vdW-DF2": 0.45}, "on the two limits": "They are lower bounds, since a guest's own compounds with the host's elements may form first, which can raise them by several eV.", "Sn-rich, with Te from solid Te (P3_121)": {"HSE06": -0.36, "r²SCAN+rVV10": -0.15, "rev-vdW-DF2": -0.24}, "Se-rich, with Te from solid Te (P3_121)": {"HSE06": 0.42, "r²SCAN+rVV10": 0.5, "rev-vdW-DF2": 0.45}}, "charge_with_the_Fermi_level_at_mid_gap": {"HSE06": "0", "screened hybrid": "0", "r²SCAN+rVV10": "0", "rev-vdW-DF2": "0"}, "charges_stable_within_the_gap": {"HSE06": [0], "screened hybrid": [0]}, "charge_transition_levels": [{"transition": "(+2/0)", "caution": "Some of these results are doubtful; see the notes after them.", "from_the_vacuum_eV": {"HSE06": -5.02, "screened hybrid": -5.11, "r²SCAN+rVV10": -5.24, "r²SCAN+rVV10 with spin–orbit coupling": -5.24}, "above_the_valence_band_eV": {"HSE06": -0.25, "screened hybrid": -0.03, "r²SCAN+rVV10": -0.58, "r²SCAN+rVV10 with spin–orbit coupling": -0.59}, "below_the_conduction_band_eV": {"HSE06": 1.85, "screened hybrid": 2.22, "r²SCAN+rVV10": 1.97, "r²SCAN+rVV10 with spin–orbit coupling": 1.89}, "notes_on_the_results": {"caution": ["At the charge +2, r²SCAN+rVV10 has another shape or spin than HSE06, and rev-vdW-DF2 starts from that. At the charge +2 the carrier is lower when spread over the cell in r²SCAN+rVV10, where a higher state that holds it is counted."]}}], "agreement_of_the_methods": "HSE06, r²SCAN+rVV10 and rev-vdW-DF2 agree on the sign of the formation energy from the elements, and span 0.08 eV, or 16% of the largest. HSE06, screened hybrid, r²SCAN+rVV10 and rev-vdW-DF2 agree on its charge at mid-gap. From the vacuum, the 3 functionals' (+2/0) levels span 0.22 eV, or 14% of HSE06's gap.", "states": [{"charge": 2, "method": "HSE06", "net_spin_μB": 0, "structure": "One Te lies 0.47 Å outwards and 0.62 Å sideways from a site of Se, with 3 Sn at 2.81, 3.03 and 3.13 Å. From it, that site's other neighbours are 1 Sn at 3.71 Å. Of the host's atoms, these have drawn together: Se–Sn from 3.37 to 2.90 Å. The sheet bends by 0.2 Å across the cell.", "Bader_charges_e": ["Te -0.54"], "one_electron_levels_in_the_gap_eV": {"HSE06": ["0.93: empty, 44% on Sn, 40% on Se, 16% on Te"], "r²SCAN+rVV10 with spin–orbit coupling": ["0.66 (×2): empty"]}, "charge_correction_eV": 1.73, "nearest_atoms": ["Te 0.00 0.00 1.56", "Sn -0.53 0.15 -1.43", "Sn 1.40 -2.28 0.68", "Sn -2.73 2.50 1.34", "Sn 1.88 2.49 1.36", "Sn -2.68 -2.15 1.33", "Se 3.80 0.51 1.07", "Se -2.49 2.65 -1.30", "Se -2.58 -1.75 -1.33", "Se 1.66 2.73 -1.30", "Se -0.49 -4.03 1.04", "Se 1.65 -1.75 -1.79"], "next_states_found": [{"higher_by_eV": {"HSE06": 0.33}, "net_spin_μB": 0, "structure": "One Te lies 0.25 Å inwards and 0.13 Å sideways from a site of Se, with 1 Se at 2.61 Å and 2 Sn at 2.96 and 3.11 Å. From it, that site's other neighbours are 1 Sn at 3.44 Å. Of the host's atoms, these have drawn together: Se–Sn from 3.37 to 2.78 Å and Se–Sn from 3.37 to 2.81 Å. Of the host's atoms, these have drawn apart: Se–Sn from 2.82 to 3.28 Å and Se–Sn from 2.82 to 3.91 Å. The sheet bends by 0.3 Å across the cell."}]}, {"charge": 0, "method": "HSE06", "net_spin_μB": 0, "structure": "One Te lies 0.31 Å outwards from a site of Se, with 3 Sn at 2.91 and 3.01 (×2) Å.", "Bader_charges_e": ["Te -0.73"], "one_electron_levels_in_the_gap_eV": {"HSE06": [], "r²SCAN+rVV10 with spin–orbit coupling": []}, "nearest_atoms": ["Te 0.00 0.00 1.65", "Sn 0.00 -0.34 -1.23", "Sn -2.24 2.01 1.57", "Sn 2.24 2.02 1.57", "Sn 2.13 -2.64 1.50", "Sn -2.13 -2.64 1.50", "Se 2.10 2.29 -1.10", "Se -2.10 2.29 -1.10", "Se 2.11 -2.21 -1.15", "Se -2.11 -2.21 -1.15"]}], "run_times": ["r²SCAN+rVV10 single point in our DFT code (48 atoms): 23 s on 4 vCPUs (AMD EPYC).", "r²SCAN+rVV10 rough relaxations of the search, up to eight in turn, in our DFT code, 15 runs (48 atoms): 37 to 1,807 s each on 4 vCPUs (AMD EPYC, AMD EPYC 9755).", "relaxations with a learned potential, and not DFT (48 atoms): 6 s on one shared H100.", "r²SCAN+rVV10 single point in our DFT code, 4 runs (100 atoms): 43 to 82 s each on 16 vCPUs (AMD EPYC, AMD EPYC 9755).", "r²SCAN+rVV10 relaxation in our DFT code, 7 runs (100 atoms): 173 to 441 s each on 16 vCPUs (AMD EPYC 9755, Intel Xeon Platinum 8488C).", "HSE06 single point in our DFT code (100 atoms): 12 s on one H200.", "HSE06 relaxation in our DFT code, 6 runs (100 atoms): 17 to 29 s each on one H100.", "HSE06 search for a lower electronic state in our DFT code, 2 runs (100 atoms): 38 s each on one H100.", "r²SCAN+rVV10 search for a lower electronic state in our DFT code, 2 runs (100 atoms): 245 to 327 s each on 16 vCPUs (AMD EPYC 9755).", "screened hybrid single point in our DFT code (100 atoms): 36 s on one H200.", "screened hybrid single point with a search for a lower electronic state in our DFT code, 2 runs (100 atoms): 44 to 50 s each on one H100.", "rev-vdW-DF2 single point in our DFT code (100 atoms): 33 s on 16 vCPUs (AMD EPYC).", "rev-vdW-DF2 relaxation with a search for a lower electronic state in our DFT code, 2 runs (100 atoms): 109 to 211 s each on 16 vCPUs (AMD EPYC 9755, Intel Xeon Platinum 8488C).", "r²SCAN+rVV10 spin–orbit single point in our DFT code (100 atoms): 15 s on one H200.", "r²SCAN+rVV10 spin–orbit single point with a search for a lower electronic state in our DFT code, 2 runs (100 atoms): 13 to 15 s each on one H100."]}